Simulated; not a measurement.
{"material": "amorphous Al₂Mg₂O₅ on monolayer MoTe₂", "family": "amorphous insulators on monolayer channels", "design": {"channel": "MoTe2", "host": "Al", "guest": "Mg", "share": 0.5, "nitrogen": 0}, "what": "one periodic stack of amorphous Al₂Mg₂O₅ and monolayer MoTe₂, with two interfaces", "formula": "Al38Mg38Mo12H8O99Te24", "method": "A stack is periodic, with one perfect trigonal prismatic sheet of 12 formula units between the two faces of a film of the insulator. The film was melted and quenched alone by the learned potential PET-MAD, with every mass set to 25 u, and four hydrogens on each face, which extra anions balance (two H₂O in an oxide). Restraints kept it within 21 Å, the anions apart, and each hydrogen on an anion near its face. That potential, with D3's dispersion, laid the sheet on the film and set the stack's height. Then r²SCAN+rVV10 relaxed its atoms for up to about eight steps at Γ, and r²SCAN at one other k-point lined up the sheet and the film's middle by the potentials at their atoms. The insulator's edges are medians over 6 cells of the glass alone, which PET-MAD quenched and r²SCAN relaxed. They are from PBE0 with 1/ε∞ of exact exchange, in one snapshot of PET-MAD's zero-point and 300 K vibrations. The sheet is cut from the 2H crystal, as r²SCAN+rVV10 relaxes that. Its edges are the free sheet's in HSE06, each moved as spin–orbit coupling moves r²SCAN's. The code is our DFT code, but for the crystal, the spin–orbit shifts and the glass's ε∞, which are VASP's.", "check_against_measurements": {"summary": "This method failed its check, against 20 barriers for holes by photoemission on MoS₂ and WS₂ of one or more layers. A change of insulator was 1.31 eV off (root mean square), where 0.5 was allowed and predicting no change gives 1.28. The values were 1.0 eV off, and the worst, one each of TiO₂ and ZnO, 2.5 eV. Three changes of channel on silica were 0.95 eV off, against 0.57. Six conduction edges by internal photoemission were from 0.4 eV too low to 1.4 eV too high. These figures are from before hydrogen was tethered to the anions in the melt. The channel's gap, which the barrier for electrons subtracts, is unchecked, as are the density, the permittivity and the bonds.", "properties": {}}, "caveats": ["The barriers rest on the dipoles of the film's faces, which the potential and the assumed amount of hydrogen set, and the standard errors leave that out. The potential feels no long-range field, and nothing keeps a film unpolarised. So a stack's barriers are for the film's middle, between faces whose own can differ by 2 eV. An insulator that is grown on a sheet may meet it quite differently, and its screening of the sheet's gap isn't included.", "A stack has a gap if r²SCAN gives it over 0.3 eV at its one k-point. The others are averaged in, and the mean is unsound if they are the majority.", "By our own rule, a cell is partly crystallised if its cations' strongest Bragg peak is over half a perfect crystal's. Glassy ones have 0.15 to 0.4 of it, and some lie between.", "The hybrid's gaps of these glasses can miss those of real films by about 2 eV either way. Silica's is 9.9 eV against a measured 8.9 (Afanas'ev and Stesmans, 2000).", "The quick quench leaves defects in some films, such as molecules of water, or silicon with under four anions."], "this_stack": {"electron_barrier_ev": 2.006, "hole_barrier_ev": 3.214, "r2scan_gap_at_one_k_point_ev": 1.502}, "mean_of_all_stacks": {"electron_barrier_ev": 2.152, "hole_barrier_ev": 3.067, "percent_with_a_gap": 100.0}, "partly_crystallised": false, "strongest_bragg_peak_of_the_cations": 0.123, "closest_pair_across_without_hydrogen": {"atoms": "Te–O", "angstrom": 2.98}, "hydrogens_on_no_anion": 0, "oxygens_with_two_or_more_hydrogens": 0, "quench_ps": 15.0, "structure_from_learned_potential": {"lattice_angstrom": [[12.271, 0.0, 0.0], [-6.135, 10.627, 0.0], [0.0, 0.0, 26.53]], "sites_fractional": [["Mo", 0.1816, 0.6917, 0.0584], ["Te", 0.8482, 0.3586, 0.9918], ["Te", 0.8508, 0.3613, 0.1282], ["Mo", 0.3507, 0.0303, 0.06], ["Te", 0.0162, 0.6933, 0.991], ["Te", 0.0175, 0.6948, 0.1266], ["Mo", 0.1833, 0.1957, 0.0609], ["Te", 0.8506, 0.8601, 0.9918], ["Te", 0.8498, 0.8582, 0.1261], ["Mo", 0.3505, 0.5265, 0.0589], ["Te", 0.0167, 0.1934, 0.9923], ["Te", 0.0153, 0.1945, 0.1281], ["Mo", 0.5204, 0.8599, 0.0596], ["Te", 0.1822, 0.5253, 0.9912], ["Te", 0.1831, 0.5254, 0.126], ["Mo", 0.5166, 0.3592, 0.0602], ["Te", 0.1845, 0.0315, 0.9932], ["Te", 0.1825, 0.0276, 0.1277], ["Mo", 0.6828, 0.6917, 0.0589], ["Te", 0.3497, 0.3584, 0.9919], ["Te", 0.3507, 0.3616, 0.1277], ["Mo", 0.8502, 0.0274, 0.0599], ["Te", 0.5171, 0.6928, 0.9912], ["Te", 0.5174, 0.6917, 0.1268], ["Mo", 0.6842, 0.1935, 0.061], ["Te", 0.3526, 0.8618, 0.9928], ["Te", 0.3513, 0.8611, 0.1244], ["Mo", 0.851, 0.5265, 0.0595], ["Te", 0.5195, 0.194, 0.9927], ["Te", 0.5169, 0.194, 0.1282], ["Mo", 0.0185, 0.8609, 0.0591], ["Te", 0.6832, 0.5241, 0.9916], ["Te", 0.6839, 0.5262, 0.127], ["Mo", 0.0151, 0.3597, 0.0594], ["Te", 0.6842, 0.0278, 0.9922], ["Te", 0.6844, 0.0262, 0.1285], ["Mg", 0.1491, 0.8045, 0.8288], ["O", 0.2409, 0.2089, 0.3109], ["Mg", 0.0195, 0.4008, 0.2486], ["O", 0.2173, 0.5858, 0.7565], ["O", 0.693, 0.9089, 0.3022], ["O", 0.3123, 0.4293, 0.7932], ["O", 0.6595, 0.6067, 0.5591], ["O", 0.6334, 0.1874, 0.4344], ["Al", 0.0578, 0.822, 0.3606], ["Mg", 0.2168, 0.7462, 0.2173], ["Al", 0.62, 0.7377, 0.305], ["O", 0.7033, 0.0261, 0.6159], ["O", 0.1959, 0.9086, 0.8948], ["Al", 0.8051, 0.1434, 0.5293], ["O", 0.0757, 0.5872, 0.2369], ["O", 0.9705, 0.4893, 0.724], ["Al", 0.1418, 0.6606, 0.6037], ["O", 0.8281, 0.2325, 0.7713], ["O", 0.5816, 0.1607, 0.6132], ["O", 0.7049, 0.7699, 0.4773], ["O", 0.4119, 0.9904, 0.5419], ["Al", 0.5121, 0.3487, 0.7559], ["Mg", 0.8633, 0.0911, 0.275], ["O", 0.5099, 0.4582, 0.6431], ["O", 0.4512, 0.9004, 0.319], ["O", 0.3227, 0.4064, 0.5773], ["O", 0.5958, 0.7333, 0.7096], ["O", 0.9013, 0.6809, 0.5904], ["O", 0.4882, 0.6414, 0.5991], ["O", 0.8557, 0.529, 0.5024], ["O", 0.5121, 0.3104, 0.818], ["O", 0.7004, 0.2944, 0.8823], ["Al", 0.827, 0.9952, 0.609], ["Al", 0.1696, 0.303, 0.3157], ["Al", 0.4037, 0.7182, 0.5843], ["Al", 0.4955, 0.4898, 0.5793], ["O", 0.1563, 0.4254, 0.5053], ["O", 0.4844, 0.7161, 0.8], ["Mg", 0.2739, 0.6079, 0.4855], ["Al", 0.0354, 0.336, 0.4609], ["O", 0.9786, 0.4494, 0.321], ["Al", 0.2848, 0.0568, 0.8644], ["Mg", 0.2407, 0.1799, 0.586], ["O", 0.4414, 0.1337, 0.3566], ["Mg", 0.5468, 0.988, 0.5814], ["O", 0.2293, 0.1567, 0.8411], ["Mg", 0.4835, 0.5931, 0.6699], ["Al", 0.1809, 0.1666, 0.4561], ["O", 0.6138, 0.1115, 0.6993], ["O", 0.8309, 0.8107, 0.7473], ["O", 0.9201, 0.0666, 0.6646], ["O", 0.8627, 0.2434, 0.2567], ["Mg", 0.8086, 0.3082, 0.3127], ["Mg", 0.3755, 0.2539, 0.3587], ["O", 0.2006, 0.7122, 0.48], ["O", 0.8566, 0.2853, 0.6673], ["Mg", 0.0793, 0.054, 0.2955], ["Al", 0.3646, 0.4883, 0.4031], ["Al", 0.562, 0.2124, 0.848], ["Al", 0.9427, 0.3578, 0.6113], ["O", 0.4903, 0.3697, 0.5373], ["Mg", 0.8665, 0.9399, 0.4902], ["Mg", 0.1175, 0.4866, 0.3689], ["O", 0.0984, 0.0156, 0.7399], ["O", 0.6972, 0.6951, 0.3539], ["Al", 0.6796, 0.111, 0.7597], ["O", 0.3702, 0.4341, 0.4679], ["Mg", 0.3559, 0.3228, 0.6727], ["O", 0.1963, 0.2051, 0.5193], ["O", 0.2793, 0.0024, 0.8005], ["O", 0.3005, 0.7913, 0.8324], ["O", 0.2273, 0.4145, 0.3651], ["Mg", 0.3217, 0.0246, 0.4182], ["Al", 0.3393, 0.7112, 0.7908], ["Al", 0.4697, 0.3631, 0.47], ["Mg", 0.5114, 0.858, 0.4623], ["Al", 0.5633, 0.8256, 0.7501], ["O", 0.5817, 0.2343, 0.5166], ["Mg", 0.3908, 0.7467, 0.3626], ["O", 0.1887, 0.4214, 0.2693], ["O", 0.7073, 0.415, 0.5966], ["O", 0.7442, 0.634, 0.6695], ["O", 0.8746, 0.2321, 0.4742], ["O", 0.3442, 0.0105, 0.6747], ["O", 0.2171, 0.9174, 0.3636], ["Al", 0.7007, 0.6767, 0.7255], ["O", 0.0351, 0.4647, 0.4311], ["Al", 0.4965, 0.1523, 0.6717], ["O", 0.9879, 0.5161, 0.5946], ["Al", 0.5531, 0.2795, 0.5754], ["Mg", 0.7475, 0.1082, 0.4261], ["O", 0.6976, 0.973, 0.7552], ["Al", 0.0564, 0.221, 0.6674], ["Mg", 0.7157, 0.3609, 0.4731], ["Al", 0.2795, 0.8649, 0.5059], ["O", 0.0672, 0.0167, 0.4346], ["O", 0.6919, 0.1283, 0.3489], ["O", 0.2154, 0.6398, 0.3252], ["O", 0.3461, 0.2431, 0.7401], ["O", 0.5685, 0.1042, 0.8036], ["Mg", 0.9825, 0.0813, 0.39], ["O", 0.7094, 0.7076, 0.2582], ["Mg", 0.6611, 0.4526, 0.6625], ["O", 0.4338, 0.124, 0.8874], ["Al", 0.0545, 0.8791, 0.4605], ["Mg", 0.8518, 0.7519, 0.3069], ["Al", 0.9292, 0.3358, 0.7283], ["Al", 0.2972, 0.584, 0.2823], ["Mg", 0.621, 0.7445, 0.5431], ["Mg", 0.6392, 0.4951, 0.375], ["O", 0.4799, 0.493, 0.8725], ["O", 0.1757, 0.6971, 0.6677], ["O", 0.1852, 0.2022, 0.6542], ["O", 0.5766, 0.872, 0.3946], ["O", 0.3379, 0.6873, 0.2287], ["Al", 0.7718, 0.6953, 0.6086], ["O", 0.9582, 0.019, 0.242], ["Mg", 0.347, 0.9732, 0.3136], ["O", 0.4601, 0.4346, 0.3746], ["O", 0.8245, 0.9987, 0.4241], ["O", 0.3423, 0.2116, 0.4364], ["O", 0.0646, 0.3269, 0.6196], ["Al", 0.2329, 0.1099, 0.7764], ["O", 0.6874, 0.3584, 0.3486], ["O", 0.8195, 0.2541, 0.5734], ["O", 0.3639, 0.629, 0.4194], ["Mg", 0.3437, 0.8488, 0.6814], ["Mg", 0.3567, 0.3322, 0.8425], ["O", 0.4529, 0.6569, 0.3093], ["O", 0.0042, 0.7476, 0.4206], ["O", 0.4315, 0.8439, 0.6215], ["O", 0.8747, 0.0524, 0.5459], ["Mg", 0.9956, 0.8345, 0.7633], ["Mg", 0.7058, 0.8204, 0.4075], ["O", 0.2568, 0.9087, 0.248], ["Al", 0.1036, 0.6311, 0.727], ["O", 0.6301, 0.4559, 0.4487], ["Mg", 0.4867, 0.5634, 0.8063], ["Mg", 0.0435, 0.8428, 0.5681], ["Al", 0.605, 0.961, 0.3374], ["O", 0.9427, 0.8322, 0.5079], ["Al", 0.714, 0.1627, 0.6431], ["O", 0.0127, 0.1684, 0.3241], ["O", 0.4194, 0.9535, 0.4523], ["Al", 0.226, 0.4433, 0.744], ["Mg", 0.3075, 0.9872, 0.5991], ["O", 0.9927, 0.8081, 0.8344], ["O", 0.9861, 0.6963, 0.3161], ["O", 0.5681, 0.3035, 0.7035], ["O", 0.2081, 0.9471, 0.4814], ["O", 0.0919, 0.2379, 0.4342], ["Al", 0.2558, 0.3678, 0.518], ["O", 0.1833, 0.8014, 0.5696], ["O", 0.0701, 0.3149, 0.7236], ["Mg", 0.7633, 0.6414, 0.4936], ["Al", 0.0548, 0.6055, 0.3003], ["O", 0.4251, 0.842, 0.7436], ["Mg", 0.1797, 0.0396, 0.6744], ["O", 0.9838, 0.9064, 0.3382], ["Mg", 0.2339, 0.4631, 0.6195], ["Mg", 0.8513, 0.9732, 0.73], ["Mg", 0.4067, 0.9545, 0.7977], ["O", 0.4574, 0.7539, 0.5216], ["Al", 0.8552, 0.5259, 0.5699], ["O", 0.2442, 0.6064, 0.584], ["O", 0.0966, 0.7502, 0.7583], ["O", 0.4091, 0.207, 0.6156], ["Al", 0.5329, 0.0871, 0.4897], ["O", 0.771, 0.8353, 0.5991], ["O", 0.153, 0.997, 0.6028], ["O", 0.5849, 0.5233, 0.7528], ["O", 0.3102, 0.4705, 0.6862], ["Mg", 0.0233, 0.6087, 0.4585], ["Al", 0.6014, 0.2034, 0.3712], ["O", 0.6441, 0.0339, 0.5067], ["H", 0.4237, 0.754, 0.2325], ["H", 0.7146, 0.7313, 0.2234], ["H", 0.9406, 0.9762, 0.2103], ["H", 0.2602, 0.9665, 0.2226], ["H", 0.2553, 0.894, 0.9132], ["H", 0.7763, 0.3111, 0.8654], ["H", 0.9716, 0.8427, 0.8624], ["H", 0.5521, 0.4927, 0.8862]]}, "structure_after_r2scan": {"lattice_angstrom": [[12.271, 0.0, 0.0], [-6.135, 10.627, 0.0], [0.0, 0.0, 26.53]], "sites_fractional": [["Mo", 0.2125, 0.7155, 0.0572], ["Te", 0.8788, 0.3833, 0.9906], ["Te", 0.8816, 0.3846, 0.1258], ["Mo", 0.3832, 0.0567, 0.059], ["Te", 0.0465, 0.7171, 0.9897], ["Te", 0.0484, 0.7196, 0.1252], ["Mo", 0.212, 0.2193, 0.0604], ["Te", 0.8819, 0.885, 0.9907], ["Te", 0.8804, 0.8831, 0.1233], ["Mo", 0.3831, 0.5541, 0.0578], ["Te", 0.0489, 0.218, 0.9899], ["Te", 0.0455, 0.2195, 0.1274], ["Mo", 0.5534, 0.8843, 0.058], ["Te", 0.2146, 0.5506, 0.9892], ["Te", 0.2128, 0.5476, 0.124], ["Mo", 0.5497, 0.3835, 0.0595], ["Te", 0.2169, 0.0581, 0.992], ["Te", 0.2145, 0.0526, 0.127], ["Mo", 0.7116, 0.7142, 0.0574], ["Te", 0.3809, 0.383, 0.9921], ["Te", 0.3825, 0.3874, 0.1266], ["Mo", 0.882, 0.0545, 0.0582], ["Te", 0.5486, 0.7176, 0.9887], ["Te", 0.5493, 0.7175, 0.1262], ["Mo", 0.7126, 0.216, 0.0593], ["Te", 0.3844, 0.8876, 0.9919], ["Te", 0.3836, 0.885, 0.1236], ["Mo", 0.8811, 0.5522, 0.0585], ["Te", 0.5494, 0.2189, 0.9906], ["Te", 0.5487, 0.2183, 0.1281], ["Mo", 0.0516, 0.8862, 0.0577], ["Te", 0.7135, 0.5483, 0.9899], ["Te", 0.715, 0.5513, 0.1265], ["Mo", 0.0472, 0.383, 0.0573], ["Te", 0.7159, 0.0534, 0.9898], ["Te", 0.7158, 0.0506, 0.1271], ["Mg", 0.1428, 0.8019, 0.8308], ["O", 0.2376, 0.2036, 0.3118], ["Mg", 0.0144, 0.3897, 0.2493], ["O", 0.2077, 0.5826, 0.7578], ["O", 0.69, 0.9007, 0.3031], ["O", 0.3045, 0.4272, 0.7925], ["O", 0.647, 0.6017, 0.5609], ["O", 0.6241, 0.1775, 0.4345], ["Al", 0.0545, 0.8139, 0.3593], ["Mg", 0.2105, 0.7346, 0.2149], ["Al", 0.6166, 0.7294, 0.3054], ["O", 0.6979, 0.0256, 0.6174], ["O", 0.1955, 0.9062, 0.897], ["Al", 0.8058, 0.1516, 0.5276], ["O", 0.0711, 0.5751, 0.2366], ["O", 0.9641, 0.4861, 0.7211], ["Al", 0.135, 0.6603, 0.6049], ["O", 0.8172, 0.2317, 0.7701], ["O", 0.5774, 0.1583, 0.614], ["O", 0.6962, 0.7554, 0.4781], ["O", 0.4063, 0.9857, 0.5422], ["Al", 0.5095, 0.3457, 0.7562], ["Mg", 0.8594, 0.086, 0.2766], ["O", 0.5009, 0.4563, 0.6459], ["O", 0.4482, 0.8925, 0.3167], ["O", 0.3116, 0.3938, 0.5792], ["O", 0.588, 0.7298, 0.7105], ["O", 0.8926, 0.6802, 0.5866], ["O", 0.472, 0.6315, 0.5991], ["O", 0.8476, 0.5232, 0.5018], ["O", 0.5073, 0.3064, 0.8183], ["O", 0.6971, 0.2944, 0.8827], ["Al", 0.8212, 0.9955, 0.609], ["Al", 0.1679, 0.2981, 0.3171], ["Al", 0.3947, 0.716, 0.5842], ["Al", 0.485, 0.4844, 0.5818], ["O", 0.1443, 0.406, 0.5098], ["O", 0.4773, 0.7129, 0.8013], ["Mg", 0.226, 0.575, 0.4791], ["Al", 0.0311, 0.3255, 0.4621], ["O", 0.9743, 0.4403, 0.3229], ["Al", 0.28, 0.0557, 0.8665], ["Mg", 0.2369, 0.1778, 0.5874], ["O", 0.435, 0.1244, 0.3548], ["Mg", 0.5439, 0.977, 0.5779], ["O", 0.2234, 0.1536, 0.8422], ["Mg", 0.4718, 0.5914, 0.6705], ["Al", 0.1851, 0.162, 0.4541], ["O", 0.5961, 0.1014, 0.7028], ["O", 0.8233, 0.8067, 0.7484], ["O", 0.9127, 0.0624, 0.6656], ["O", 0.8561, 0.2362, 0.2576], ["Mg", 0.8026, 0.3, 0.3141], ["Mg", 0.375, 0.2502, 0.3582], ["O", 0.1956, 0.7105, 0.4799], ["O", 0.8423, 0.2772, 0.6655], ["Mg", 0.0748, 0.0497, 0.2966], ["Al", 0.3642, 0.4848, 0.404], ["Al", 0.5564, 0.2099, 0.8498], ["Al", 0.9332, 0.3561, 0.6107], ["O", 0.484, 0.3677, 0.5398], ["Mg", 0.8492, 0.9306, 0.4951], ["Mg", 0.1135, 0.4793, 0.3693], ["O", 0.0936, 0.0116, 0.7412], ["O", 0.6936, 0.6877, 0.3545], ["Al", 0.6698, 0.1065, 0.7621], ["O", 0.3666, 0.4266, 0.4681], ["Mg", 0.3452, 0.3232, 0.6754], ["O", 0.2, 0.196, 0.5179], ["O", 0.275, 0.9999, 0.8026], ["O", 0.2939, 0.7872, 0.8345], ["O", 0.2265, 0.4121, 0.3661], ["Mg", 0.3154, 0.0124, 0.416], ["Al", 0.3312, 0.7064, 0.7923], ["Al", 0.4649, 0.3499, 0.4731], ["Mg", 0.4665, 0.8126, 0.456], ["Al", 0.5559, 0.822, 0.7515], ["O", 0.5617, 0.2275, 0.5144], ["Mg", 0.3838, 0.7385, 0.3583], ["O", 0.185, 0.4126, 0.2694], ["O", 0.7001, 0.4136, 0.5961], ["O", 0.739, 0.6344, 0.6686], ["O", 0.8691, 0.2255, 0.4684], ["O", 0.3355, 0.0077, 0.6758], ["O", 0.2149, 0.8986, 0.3617], ["Al", 0.694, 0.6732, 0.7252], ["O", 0.0548, 0.4723, 0.436], ["Al", 0.4854, 0.1516, 0.6709], ["O", 0.9814, 0.518, 0.5971], ["Al", 0.5476, 0.2753, 0.5756], ["Mg", 0.7284, 0.0853, 0.4292], ["O", 0.69, 0.9697, 0.757], ["Al", 0.0483, 0.2176, 0.6682], ["Mg", 0.7094, 0.3487, 0.4744], ["Al", 0.2743, 0.8623, 0.5063], ["O", 0.0847, 0.0197, 0.4236], ["O", 0.6847, 0.1191, 0.3489], ["O", 0.2112, 0.6299, 0.3241], ["O", 0.3417, 0.2396, 0.7415], ["O", 0.5619, 0.0975, 0.8077], ["Mg", 0.979, 0.0823, 0.393], ["O", 0.704, 0.6971, 0.2586], ["Mg", 0.6544, 0.4513, 0.6623], ["O", 0.4289, 0.1249, 0.8902], ["Al", 0.0537, 0.8848, 0.4584], ["Mg", 0.8462, 0.7381, 0.3067], ["Al", 0.9188, 0.3317, 0.7265], ["Al", 0.2938, 0.575, 0.2811], ["Mg", 0.6106, 0.7398, 0.5434], ["Mg", 0.6341, 0.487, 0.3758], ["O", 0.4746, 0.4894, 0.8716], ["O", 0.1704, 0.6987, 0.669], ["O", 0.1775, 0.1988, 0.6559], ["O", 0.5716, 0.8654, 0.3949], ["O", 0.3355, 0.6817, 0.2285], ["Al", 0.7648, 0.6942, 0.6073], ["O", 0.9617, 0.0275, 0.2412], ["Mg", 0.3427, 0.9641, 0.3109], ["O", 0.4575, 0.4324, 0.3733], ["O", 0.8211, 0.9885, 0.4269], ["O", 0.3468, 0.2094, 0.4359], ["O", 0.0538, 0.3234, 0.6213], ["Al", 0.2276, 0.106, 0.7777], ["O", 0.6813, 0.3501, 0.3501], ["O", 0.8265, 0.2752, 0.5642], ["O", 0.3607, 0.6282, 0.4215], ["Mg", 0.3401, 0.8493, 0.6825], ["Mg", 0.349, 0.3294, 0.8412], ["O", 0.4488, 0.6492, 0.3091], ["O", 0.9985, 0.7475, 0.4207], ["O", 0.4249, 0.8412, 0.6226], ["O", 0.8709, 0.0582, 0.5472], ["Mg", 0.9885, 0.8316, 0.765], ["Mg", 0.7016, 0.8124, 0.4088], ["O", 0.2514, 0.897, 0.2455], ["Al", 0.0958, 0.6285, 0.7275], ["O", 0.6235, 0.4483, 0.4501], ["Mg", 0.4805, 0.5603, 0.8056], ["Mg", 0.0386, 0.8453, 0.5672], ["Al", 0.6004, 0.953, 0.3369], ["O", 0.9525, 0.8559, 0.5076], ["Al", 0.6958, 0.149, 0.6491], ["O", 0.0096, 0.1657, 0.3261], ["O", 0.4127, 0.943, 0.4523], ["Al", 0.2146, 0.4402, 0.7442], ["Mg", 0.3022, 0.9822, 0.5996], ["O", 0.9906, 0.8142, 0.8368], ["O", 0.9795, 0.6823, 0.3171], ["O", 0.5653, 0.3017, 0.7038], ["O", 0.2063, 0.9454, 0.48], ["O", 0.0923, 0.2331, 0.4355], ["Al", 0.2524, 0.3574, 0.5184], ["O", 0.176, 0.7991, 0.5694], ["O", 0.0593, 0.31, 0.7244], ["Mg", 0.7314, 0.6126, 0.4932], ["Al", 0.0503, 0.5953, 0.2999], ["O", 0.4169, 0.837, 0.7452], ["Mg", 0.1743, 0.0367, 0.6754], ["O", 0.981, 0.8941, 0.3333], ["Mg", 0.2238, 0.4587, 0.6177], ["Mg", 0.8428, 0.9689, 0.7308], ["Mg", 0.4001, 0.9497, 0.7995], ["O", 0.4677, 0.7713, 0.5256], ["Al", 0.8492, 0.5227, 0.5696], ["O", 0.2349, 0.6046, 0.5835], ["O", 0.0866, 0.7439, 0.761], ["O", 0.4057, 0.2045, 0.6175], ["Al", 0.5244, 0.0783, 0.4897], ["O", 0.7648, 0.8353, 0.5969], ["O", 0.1491, 0.9952, 0.6041], ["O", 0.5809, 0.5203, 0.7533], ["O", 0.2979, 0.468, 0.6862], ["Mg", 0.0152, 0.6113, 0.4591], ["Al", 0.5942, 0.1933, 0.3713], ["O", 0.6463, 0.0435, 0.5088], ["H", 0.4194, 0.7509, 0.2347], ["H", 0.7037, 0.7133, 0.2232], ["H", 0.9379, 0.9742, 0.212], ["H", 0.2443, 0.9527, 0.2218], ["H", 0.2603, 0.8926, 0.9114], ["H", 0.7721, 0.3141, 0.8642], ["H", 0.9668, 0.8465, 0.8649], ["H", 0.5474, 0.4864, 0.8831]]}, "definitions": "The barrier for holes is the channel's valence edge less the insulator's, and that for electrons is the insulator's conduction edge less the channel's. By our own rule, the glass's valence edge passes over one filled level for every 20 anions, which in oxides usually puts it 0.2 to 0.7 eV under the highest, and with nitrogen can put it further. Its conduction edge passes over up to as many empty levels that are spread over fewer than ten atoms.", "run_times": ["r²SCAN and HSE06 on the channel in our DFT code, 2 runs (3 to 12 atoms): 17 to 235 s each on 16 vCPUs (AMD EPYC, Intel Xeon).", "melt, quench and vibrations of the glass with PET-MAD, 6 runs (126 atoms): 1,269 to 2,663 s each on 4 vCPUs (AMD EPYC, Intel Xeon).", "r²SCAN relaxation of the glass in our DFT code, 6 runs (126 atoms): 90 to 244 s each on 16 vCPUs (AMD EPYC, Intel Xeon).", "levels of the glass in our DFT code, once with HSE06 and twice with dielectric-dependent PBE0, 6 runs (126 atoms): 185 to 324 s each on 16 vCPUs (AMD EPYC).", "melt and quench of the film with PET-MAD, 16 runs (183 atoms): 3,259 to 4,164 s each on 4 vCPUs (AMD EPYC).", "relaxation of the sheet on the film with PET-MAD and D3, 16 runs (219 atoms): 639 to 955 s each on 4 vCPUs (AMD EPYC).", "r²SCAN+rVV10 relaxation of the stack in our DFT code, 16 runs (219 atoms): 109 to 239 s each on 16 vCPUs (AMD EPYC, Intel Xeon)."]}